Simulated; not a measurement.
{"series": "Permittivity and gap: a (100) superlattice of rutile TiO₂ and GeO₂, stress-free", "what_changes": "the number of planes of each", "about": "These values are gathered from the members' own records, and the series may have further members that aren't given here. A pair of members is compared in the methods that have both. The methods disagree on it if two put it in opposite orders, each by more than any stated margin, and it's otherwise too close to tell if one is within that margin. Signs are counted likewise. A percentage is null where the mean size is within the margin. Agreement between methods doesn't show that they're right.", "quantities": [{"quantity": "1000 over the mean static permittivity", "methods_and_checks": [{"for": ["TiO₂ alone"], "about": "DFT in VASP at 0 K, in small ordered cells, from structures that the learned potential PET-MAD proposed. Each functional has its own relaxations. A ferroelectric cell's permittivity is that of one frozen domain. So a dopant or strain that makes it more polar can lower it here, and yet raise it at room temperature, by bringing the Curie point nearer. No such permittivity has a check against measurements. Of the checks against measurements that bear on such cells, r²SCAN+rVV10 passed 1 and missed 2, as the members' records say. Undoped rutile TiO₂ is much too soft here. Its permittivity in r²SCAN+rVV10 is about 270 along a and 440 along c, against a measured 90 and 167 at room temperature, and 115 and 251 at 4 K (Samara and Peercy). So it probably turns polar too readily with strain or dopants. In PBEsol even the stress-free crystal distorts, by its vibration at (½, ½, ¼), which the real one doesn't."}, {"for": ["7 and 1", "5 and 1", "3 and 1", "2 and 1", "1 and 1", "2 and 2", "3 and 3", "1 and 3"], "about": "DFT in VASP at 0 K, in small ordered cells, from structures that the learned potential PET-MAD proposed. Each functional has its own relaxations. A ferroelectric cell's permittivity is that of one frozen domain. So a dopant or strain that makes it more polar can lower it here, and yet raise it at room temperature, by bringing the Curie point nearer. No such permittivity has a check against measurements. Of the checks against measurements that bear on such cells, r²SCAN+rVV10 passed 1 and missed 2, as the members' records say. None was of a superlattice. Undoped rutile TiO₂ is much too soft here. Its permittivity in r²SCAN+rVV10 is about 270 along a and 440 along c, against a measured 90 and 167 at room temperature, and 115 and 251 at 4 K (Samara and Peercy). So it probably turns polar too readily with strain or dopants. In PBEsol even the stress-free crystal distorts, by its vibration at (½, ½, ¼), which the real one doesn't."}], "members": [{"member": "TiO₂ alone", "note": "Its own record lists a doubt.", "r²SCAN+rVV10": 3.1, "PBEsol": 2.1, "LDA": 4.1}, {"member": "7 and 1", "r²SCAN+rVV10": 6.2, "PBEsol": 3.2, "LDA": 7.1}, {"member": "5 and 1", "r²SCAN+rVV10": 7.4, "PBEsol": 3.9, "LDA": 8.3}, {"member": "3 and 1", "r²SCAN+rVV10": 9.6, "PBEsol": 5.6, "LDA": 10.5}, {"member": "2 and 1", "r²SCAN+rVV10": 14.7, "PBEsol": 10.8, "LDA": 15.3}, {"member": "1 and 1", "r²SCAN+rVV10": 19.1, "PBEsol": 12.3, "LDA": 17.7}, {"member": "2 and 2", "note": "By formal charges, its ions' shifts give a polarisation in µC/cm² of 5.3 in r²SCAN+rVV10, 6.2 in PBEsol and 5.6 in the LDA.", "r²SCAN+rVV10": 19.7, "PBEsol": 14.4, "LDA": 19.9}, {"member": "3 and 3", "r²SCAN+rVV10": 16.6, "PBEsol": 10.6, "LDA": 16.8}, {"member": "1 and 3", "r²SCAN+rVV10": 32.9, "PBEsol": 22.5, "LDA": 30.1}], "agreement": {"margin": 0.4, "all methods": {"on_each_member's_sign": {"agree": 9, "disagree": 0}, "on_each_pair's_order": {"agree": 35, "disagree": 0, "too_close_to_tell": 1}}, "PBEsol against r²SCAN+rVV10": {"on_each_member's_sign": {"agree": 9, "disagree": 0}, "on_each_pair's_order": {"agree": 35, "disagree": 0, "too_close_to_tell": 1}, "mean_difference": -4.88, "mean_absolute_difference_as_percent_of_the_mean_size": 34.0, "mean_absolute_difference_in_changes_between_members_as_percent_of_their_mean_size": 29.1}, "LDA against r²SCAN+rVV10": {"on_each_member's_sign": {"agree": 9, "disagree": 0}, "on_each_pair's_order": {"agree": 36, "disagree": 0}, "mean_difference": 0.0556, "mean_absolute_difference_as_percent_of_the_mean_size": 6.9, "mean_absolute_difference_in_changes_between_members_as_percent_of_their_mean_size": 12.7}}}, {"quantity": "the gap, in eV", "methods_and_checks": [{"for": ["TiO₂ alone"], "about": "DFT in VASP at 0 K, in small ordered cells, from structures that the learned potential PET-MAD proposed. Each functional has its own relaxations, but for the hybrids and any G₀W₀, which are on the r²SCAN+rVV10 structures. Of the checks against measurements that bear on such cells, HSE06 passed 1 and missed none, as the members' records say."}, {"for": ["7 and 1", "5 and 1", "3 and 1", "2 and 1", "1 and 1", "2 and 2", "3 and 3", "1 and 3"], "about": "DFT in VASP at 0 K, in small ordered cells, from structures that the learned potential PET-MAD proposed. Each functional has its own relaxations, but for the hybrids and any G₀W₀, which are on the r²SCAN+rVV10 structures. Of the checks against measurements that bear on such cells, HSE06 passed 1 and missed none, as the members' records say. None was of a superlattice."}], "members": [{"member": "TiO₂ alone", "note": "Its own record lists a doubt.", "r²SCAN+rVV10": 2.21, "PBEsol": 1.87, "LDA": 1.84, "HSE06": 3.4, "dielectric-dependent hybrid": 3.0, "G₀W₀": 3.56}, {"member": "7 and 1", "r²SCAN+rVV10": 2.12, "PBEsol": 1.74, "LDA": 1.72, "HSE06": 3.33, "dielectric-dependent hybrid": 2.99}, {"member": "5 and 1", "r²SCAN+rVV10": 2.09, "PBEsol": 1.7, "LDA": 1.68, "HSE06": 3.3, "dielectric-dependent hybrid": 2.99}, {"member": "3 and 1", "r²SCAN+rVV10": 2.01, "PBEsol": 1.6, "LDA": 1.59, "HSE06": 3.22, "dielectric-dependent hybrid": 2.97}, {"member": "2 and 1", "r²SCAN+rVV10": 2.06, "PBEsol": 1.65, "LDA": 1.64, "HSE06": 3.28, "dielectric-dependent hybrid": 3.11}, {"member": "1 and 1", "r²SCAN+rVV10": 1.7, "PBEsol": 1.24, "LDA": 1.24, "HSE06": 2.93, "dielectric-dependent hybrid": 2.87}, {"member": "2 and 2", "r²SCAN+rVV10": 2.09, "PBEsol": 1.64, "LDA": 1.66, "HSE06": 3.34, "dielectric-dependent hybrid": 3.28}, {"member": "3 and 3", "r²SCAN+rVV10": 2.05, "PBEsol": 1.59, "LDA": 1.61, "HSE06": 3.31, "dielectric-dependent hybrid": 3.23}, {"member": "1 and 3", "r²SCAN+rVV10": 1.85, "PBEsol": 1.33, "LDA": 1.38, "HSE06": 3.13, "dielectric-dependent hybrid": 3.31}], "agreement": {"margin": 0.02, "all methods": {"on_each_member's_sign": {"agree": 9, "disagree": 0}, "on_each_pair's_order": {"agree": 12, "disagree": 17, "too_close_to_tell": 7}}, "PBEsol against r²SCAN+rVV10": {"on_each_member's_sign": {"agree": 9, "disagree": 0}, "on_each_pair's_order": {"agree": 32, "disagree": 0, "too_close_to_tell": 4}, "mean_difference": -0.424, "mean_absolute_difference_as_percent_of_the_mean_size": 21.0, "mean_absolute_difference_in_changes_between_members_as_percent_of_their_mean_size": 37.4}, "LDA against r²SCAN+rVV10": {"on_each_member's_sign": {"agree": 9, "disagree": 0}, "on_each_pair's_order": {"agree": 32, "disagree": 0, "too_close_to_tell": 4}, "mean_difference": -0.424, "mean_absolute_difference_as_percent_of_the_mean_size": 21.0, "mean_absolute_difference_in_changes_between_members_as_percent_of_their_mean_size": 21.3}, "HSE06 against r²SCAN+rVV10": {"on_each_member's_sign": {"agree": 9, "disagree": 0}, "on_each_pair's_order": {"agree": 30, "disagree": 0, "too_close_to_tell": 6}, "mean_difference": 1.23, "mean_absolute_difference_as_percent_of_the_mean_size": 60.8, "mean_absolute_difference_in_changes_between_members_as_percent_of_their_mean_size": 20.0}, "dielectric-dependent hybrid against r²SCAN+rVV10": {"on_each_member's_sign": {"agree": 9, "disagree": 0}, "on_each_pair's_order": {"agree": 14, "disagree": 15, "too_close_to_tell": 7}, "mean_difference": 1.06, "mean_absolute_difference_as_percent_of_the_mean_size": 52.6, "mean_absolute_difference_in_changes_between_members_as_percent_of_their_mean_size": 144.6}}}, {"quantity": "1000 over the static permittivity normal to the layers", "methods_and_checks": ["DFT in VASP at 0 K, in small ordered cells, from structures that the learned potential PET-MAD proposed. Each functional has its own relaxations. A ferroelectric cell's permittivity is that of one frozen domain. So a dopant or strain that makes it more polar can lower it here, and yet raise it at room temperature, by bringing the Curie point nearer. No such permittivity has a check against measurements. Of the checks against measurements that bear on such cells, r²SCAN+rVV10 passed 1 and missed 2, as the members' records say. None was of a superlattice. Undoped rutile TiO₂ is much too soft here. Its permittivity in r²SCAN+rVV10 is about 270 along a and 440 along c, against a measured 90 and 167 at room temperature, and 115 and 251 at 4 K (Samara and Peercy). So it probably turns polar too readily with strain or dopants. In PBEsol even the stress-free crystal distorts, by its vibration at (½, ½, ¼), which the real one doesn't."], "members": [{"member": "7 and 1", "r²SCAN+rVV10": 12.1, "PBEsol": 10.3, "LDA": 13.3}, {"member": "5 and 1", "r²SCAN+rVV10": 14.8, "PBEsol": 12.8, "LDA": 16.0}, {"member": "3 and 1", "r²SCAN+rVV10": 20.2, "PBEsol": 17.7, "LDA": 21.3}, {"member": "2 and 1", "r²SCAN+rVV10": 27.6, "PBEsol": 25.0, "LDA": 28.5}, {"member": "1 and 1", "r²SCAN+rVV10": 34.9, "PBEsol": 30.9, "LDA": 35.2}, {"member": "2 and 2", "note": "By formal charges, its ions' shifts give a polarisation in µC/cm² of 5.3 in r²SCAN+rVV10, 6.2 in PBEsol and 5.6 in the LDA.", "r²SCAN+rVV10": 39.4, "PBEsol": 35.5, "LDA": 39.5}, {"member": "3 and 3", "r²SCAN+rVV10": 37.2, "PBEsol": 33.0, "LDA": 37.5}, {"member": "1 and 3", "r²SCAN+rVV10": 53.7, "PBEsol": 47.5, "LDA": 53.0}], "agreement": {"margin": 0.5, "all methods": {"on_each_member's_sign": {"agree": 8, "disagree": 0}, "on_each_pair's_order": {"agree": 28, "disagree": 0}}, "PBEsol against r²SCAN+rVV10": {"on_each_member's_sign": {"agree": 8, "disagree": 0}, "on_each_pair's_order": {"agree": 28, "disagree": 0}, "mean_difference": -3.4, "mean_absolute_difference_as_percent_of_the_mean_size": 11.3, "mean_absolute_difference_in_changes_between_members_as_percent_of_their_mean_size": 10.1}, "LDA against r²SCAN+rVV10": {"on_each_member's_sign": {"agree": 8, "disagree": 0}, "on_each_pair's_order": {"agree": 28, "disagree": 0}, "mean_difference": 0.55, "mean_absolute_difference_as_percent_of_the_mean_size": 2.4, "mean_absolute_difference_in_changes_between_members_as_percent_of_their_mean_size": 4.6}}}, {"quantity": "the permittivity between fields of ±1 MV/cm normal to the layers", "methods_and_checks": ["DFT in VASP at 0 K, in small ordered cells, from structures that the learned potential PET-MAD proposed. Each functional has its own relaxations. Of the checks against measurements that bear on such cells, r²SCAN+rVV10 passed none and missed 1, as the members' records say. None was of a superlattice."], "members": [{"member": "7 and 1", "r²SCAN+rVV10": 82.9, "PBEsol": 96.1, "LDA": 74.6}, {"member": "5 and 1", "r²SCAN+rVV10": 67.5, "PBEsol": 77.8, "LDA": 61.9}, {"member": "3 and 1", "r²SCAN+rVV10": 49.9, "PBEsol": 55.9, "LDA": 46.8}, {"member": "2 and 1", "r²SCAN+rVV10": 36.0, "PBEsol": 39.7, "LDA": 34.9}, {"member": "1 and 1", "r²SCAN+rVV10": 28.4, "PBEsol": 32.4, "LDA": 28.4}, {"member": "2 and 2", "r²SCAN+rVV10": 25.7, "PBEsol": 28.2, "LDA": 25.3}, {"member": "3 and 3", "r²SCAN+rVV10": 26.3, "PBEsol": 30.2, "LDA": 26.7}, {"member": "1 and 3", "r²SCAN+rVV10": 18.7, "PBEsol": 21.0, "LDA": 18.9}], "agreement": {"margin": 2.2, "all methods": {"on_each_member's_sign": {"agree": 8, "disagree": 0}, "on_each_pair's_order": {"agree": 26, "disagree": 0, "too_close_to_tell": 2}}, "PBEsol against r²SCAN+rVV10": {"on_each_member's_sign": {"agree": 8, "disagree": 0}, "on_each_pair's_order": {"agree": 26, "disagree": 0, "too_close_to_tell": 2}, "mean_difference": 5.74, "mean_absolute_difference_as_percent_of_the_mean_size": 13.7, "mean_absolute_difference_in_changes_between_members_as_percent_of_their_mean_size": 16.6}, "LDA against r²SCAN+rVV10": {"on_each_member's_sign": {"agree": 8, "disagree": 0}, "on_each_pair's_order": {"agree": 26, "disagree": 0, "too_close_to_tell": 2}, "mean_difference": -2.24, "mean_absolute_difference_as_percent_of_the_mean_size": 5.7, "mean_absolute_difference_in_changes_between_members_as_percent_of_their_mean_size": 13.6}}}]}